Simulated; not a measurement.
{"step": "HN(CH3)2* → CH3NHCH2* + H*", "face": "MnP-type RhSi(011)", "about": "Part of a network of reactions for the thermal atomic layer deposition of RhSi on itself. The slab was cut from the crystal at rev-vdW-DF2's lattice (a = 5.570, b = 3.107, c = 6.393 Å), and is 7.0 Å thick, with its lowest 50% of atoms held and Si outermost. In rev-vdW-DF2 it had the lowest surface energy of 38 endings of 9 low-index faces that aren't polar, each in its smallest cell, at chemical potentials midway between those of the film's equilibria with its two neighbouring solids. In rev-vdW-DF2's tests of this slab with Cl, CO and an adatom, a finer k-mesh than the energies' moved an energy of adsorption by up to 0.02 eV (1.2%), and more held layers by 0.05 eV (3.8%), where the percentages are of those energies' mean size. The film is taken to be this form of the crystal, though it may grow in another, or be amorphous.", "method": "Plane-wave PAW DFT in our DFT code. rev-vdW-DF2 made the structures and vibrations, from starts that learned potentials proposed, and r²SCAN+rVV10, optB88-vdW and RPBE are single points on those structures. optB88-vdW is close kin to rev-vdW-DF2, so their agreement shows little, and RPBE has no dispersion, so it binds large fragments too weakly. A star marks what is adsorbed. Each fragment is alone in its cell on a clean face, where a film that grows is crowded and rough. Energies are electronic, with no zero-point energy unless they say so. The slab is Rh48Si48, with its lowest 48 atoms held, in a cell of 1.58 nm² by 25 Å, with a dipole correction. Its k-mesh is 2×2 shifted for structures and 2×2 shifted for energies, which are extrapolated from a Gaussian smearing of 0.2 eV. Each energy had a search for lower electronic states. rev-vdW-DF2's also tested for a magnet, and the other methods have spin only where it found one. Wavenumbers are with the slab held still, so by the reduced mass the stretch of a bond to one of its atoms is too low, by up to about half where that atom is much the lighter. Reactants and products are each at their lowest found, and apart, from runs that aren't among those timed here. Free molecules and solids were relaxed in rev-vdW-DF2 too, in cells and meshes of their own, and each method has one cutoff for them and the slab. Atoms count as bonded within 1.22 times the sum of their covalent radii plus 0.1 Å, and hollows of different stacking aren't told apart.", "search": "The learned potential PET-MAD began 18 scans and 40 guesses with the bonds half made, and refined the lowest, which it also tried at 24 other places. Another learned potential climbed from 32 copies of the lowest tops. DFT tried 4 of the lowest paths, and a lower one may exist. Moves between sites and conformers are taken to be faster than the step. One calculator jumped between all these structures, which is the likely cause of any warning on its trajectory's energy.", "known_errors": ["Against 15 barriers of small molecules on Ru, Rh, Ir and NiAl, derived from measurements (three are those of functionals that match molecular beams, one of them RPBE), the mean absolute error was 0.41 eV (46% of the mean size) in rev-vdW-DF2, 0.50 (55%) in r²SCAN+rVV10, 0.35 (39%) in optB88-vdW and 0.16 (18%) in RPBE. On average rev-vdW-DF2 put the 7 from the gas 0.56 eV (77%) too low, the 5 splittings on the surface 0.29 eV (31%) too low and the 3 recombinations 0.28 eV (22%) too high. In rev-vdW-DF2, 29 differences between them of over 0.2 eV (0.87 on average) were 58% off, and 86% had the right sign. So rev-vdW-DF2 missed our pass mark (0.2 eV and 25%, with differences under 50% off and 85% right in sign). RPBE met it. Trends between faces are barely tested. No measured case had a halogen, a precursor or a large ligand, or was on Mo or a silicide.", "A random 162 steps were searched again on PET-MAD alone, about three times as hard and from another seed. In rev-vdW-DF2 its top was over 0.1 eV lower (about 14% of a typical barrier) in 24, and that much higher in 11. Only 10 of the lower ones were converged saddles that lead to the products, and those were at most 0.5 eV lower.", "As a test of the program alone, VASP made r²SCAN+rVV10 single points on the same structures for 1099 steps of smaller fragments without spin. Its barriers differed from our DFT code's by a mean 0.004 eV (0.6% of their mean size), and by at most 0.03."], "outcome": "The top is a saddle that was converged on DFT's forces, with a negative curvature along its mode. DFT relaxations from its two sides gave the structures before and after it. Those could stop at 0.05 eV/Å, so either may be a shelf and no true minimum.", "top_above_the_reactants_eV": {"rev-vdW-DF2": 1.41, "r²SCAN+rVV10": 1.51, "optB88-vdW": 1.53, "RPBE": 1.59, "range": "0.18 eV, 12% of their mean size (0.12 eV without RPBE)"}, "top_above_the_free_molecule_eV": {"rev-vdW-DF2": -0.19, "r²SCAN+rVV10": -0.28, "optB88-vdW": -0.09, "RPBE": 0.78, "range": "1.06 eV, 316% of their mean size (0.19 eV without RPBE)", "signs": "differ, but only by RPBE's"}, "reaction_energy_eV": {"rev-vdW-DF2": 0.56, "r²SCAN+rVV10": 0.56, "optB88-vdW": 0.54, "RPBE": 0.68, "range": "0.14 eV, 24% of their mean size (0.02 eV without RPBE)", "signs": "agree"}, "rates": {"about": "By transition-state theory, at kT/h over the highest in free energy of the top and the two sides, with no tunnelling, diffusion or count of equivalent paths. Where two fragments meet, a constant is per site, and is to be multiplied by both coverages. The adsorbate's atoms vibrate harmonically on a rigid slab, with imaginary modes and those under 50 cm⁻¹ raised to that, which understates the entropy of what is loosely bound.", "°C": [200, 300, 400], "forward": {"rev-vdW-DF2_zero_point_change_to_the_top_eV": -0.18, "rev-vdW-DF2_prefactor_over_the_top_at_300_°C_per_s": "1.2e+12", "log10_rate_constant_per_s": {"rev-vdW-DF2": [-1.0, 1.3, 2.9], "r²SCAN+rVV10": [-2.2, 0.4, 2.1], "optB88-vdW": [-2.3, 0.3, 2.1], "RPBE": [-2.9, -0.3, 1.6], "range": [1.9, 1.6, 1.3], "range_without_RPBE": [1.3, 1.0, 0.8]}}, "backward": {"rev-vdW-DF2_zero_point_change_to_the_top_eV": -0.06, "rev-vdW-DF2_prefactor_over_the_top_at_300_°C_per_s": "8.9e+12", "log10_rate_constant_per_s": {"rev-vdW-DF2": [4.5, 6.0, 7.0], "r²SCAN+rVV10": [3.3, 5.0, 6.2], "optB88-vdW": [3.0, 4.8, 6.0], "RPBE": [3.8, 5.5, 6.6], "range": [1.5, 1.2, 1.0], "range_without_RPBE": [1.5, 1.2, 1.0]}}, "from_the_gas": {"about": "Of an ideal gas that is trapped at every collision, and then either leaves or takes this step, on 15 sites a nm².", "collisions_per_site_and_s_at_10_Pa": [12000.0, 11000.0, 10000.0], "log10_chance_per_collision": {"rev-vdW-DF2": [-2.0, -2.4, -2.7], "r²SCAN+rVV10": [-1.1, -1.7, -2.0], "optB88-vdW": [-3.1, -3.3, -3.4], "RPBE": [-12.4, -10.9, -9.9], "range": [11.3, 9.2, 7.9], "range_without_RPBE": [2.0, 1.6, 1.4]}}}, "in_rev-vdW-DF2": {"apart": {"HN(CH3)2*": "N to 1 Si", "CH3NHCH2*": "C to 1 Si; N to 1 Rh", "H*": "H to 1 Si"}, "along_the_path": {"before": {"eV_against_the_top_on_the_structures_mesh": -1.42, "parting_C7–H8_Å": 1.1, "bonded": "N to 1 Si"}, "top": {"eV_against_the_top_on_the_structures_mesh": 0.0, "parting_C7–H8_Å": 1.62, "bonded": "N to 1 Si; C to 1 Rh; H to 2 Rh"}, "after": {"eV_against_the_top_on_the_structures_mesh": -0.28, "parting_C7–H8_Å": 2.3, "bonded": "N to 1 Si; C to 1 Rh; H to 2 Rh"}}, "at_the_top": {"bonds_to_the_slab_Å": {"N5–Si(s)": [1.97], "C7–Rh(s)": [2.34], "H8–Rh(s)": [1.73, 1.98]}, "own_bonds_Å": {"C1–N5": 1.48, "N5–C7": 1.48}, "bader_charge_e": -0.17, "bader_charges_e": {"C1": 0.29, "N5": -1.19, "C7": 0.14}, "work_function_eV": {"clean": 4.84, "with_it": 4.07}, "d_band_centre_of_the_bonded_atoms_when_clean_eV": -2.06, "largest_move_of_a_slab_atom_Å": 0.09, "wavenumbers_cm-1": "916i 61 123 166 221 233 332 386 497 618 752 875 1013 1033 1044 1081 1167 1232 1385 1387 1407 1439 1448 1491 2950 2959 3028 3043 3057 3205", "structure_Å": "C1 0.00 0.00 3.04; H2 -1.09 0.02 3.14; H3 0.37 1.03 2.94; H4 0.45 -0.49 3.92; N5 0.35 -0.74 1.80; H6 1.37 -0.68 1.64; C7 -0.04 -2.17 1.78; H8 0.76 -2.93 0.59; H9 -1.07 -2.27 2.14; H10 0.62 -2.77 2.42; Si(s) -0.28 -0.04 0.07; Rh(s) -0.49 -2.44 -0.50; Rh(s) 2.14 -3.43 -0.74"}}, "notes": ["No barrier was sought between the gas and its adsorbed state."], "run_times": ["a search for a fragment's poses with the learned potential PET-MAD (106 atoms): 434 s on 16 vCPUs (AMD EPYC).", "a search for a step's saddles with the learned potential PET-MAD (106 atoms): 1,475 s on 16 vCPUs (AMD EPYC).", "rev-vdW-DF2 search for a saddle and its ends in our DFT code, with the learned potential PET-MAD choosing the steps, 2 runs (106 atoms): 1,232 to 1,590 s each on 16 vCPUs (AMD EPYC, Intel Xeon).", "rev-vdW-DF2 relaxation of a slab in our DFT code (96 atoms): 34 s on 16 vCPUs (AMD EPYC).", "rev-vdW-DF2 single point on a slab in our DFT code, with a search for lower electronic states, 3 runs (96 to 106 atoms): 30 to 794 s each on 16 vCPUs (AMD EPYC, Intel Xeon).", "r²SCAN+rVV10 single point on a slab in our DFT code, with a search for lower electronic states, 2 runs (96 to 106 atoms): 138 to 420 s each on 16 vCPUs (AMD EPYC, Intel Xeon).", "optB88-vdW single point on a slab in our DFT code, with a search for lower electronic states, 2 runs (96 to 106 atoms): 26 to 47 s each on 16 vCPUs (AMD EPYC).", "RPBE single point on a slab in our DFT code, with a search for lower electronic states, 2 runs (96 to 106 atoms): 19 to 31 s each on 16 vCPUs (AMD EPYC).", "searches for saddles and their ends with a learned potential, and not DFT (106 atoms): 16 s on one shared H100.", "rev-vdW-DF2 force constants of an adsorbate by finite differences in our DFT code, 2 runs (106 atoms): 529 to 856 s each on 16 vCPUs (AMD EPYC, Intel Xeon)."]}